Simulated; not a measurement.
{"formula": "K2NiCrSe4", "space_group": "Fddd", "property": "electric field gradients and quadrupole couplings", "method": {"name": "r²SCAN+rVV10", "program": "our DFT code", "known_error": "In our tests on 74 crystals, none a known magnet or with a U, 83 quadrupole couplings lay typically 10% from the measured ones, but small ones can be far off, and in four salts with nearly degenerate d orbitals Fe's Mössbauer splittings were mostly 1.6 to 3 times too large."}, "notes": ["The gradients are for atoms at rest. Vzz is the tensor's principal value of largest size. A coupling is the size of eQVzz/h, for the isotope's tabulated quadrupole moment Q (Stone, IAEA, INDC(NDS)-0833, 2021).", "The gradient at Ni is less sure than the known error says. In our repeats of gradients over 0.3 × 10²¹ V/m² that passed our other checks, our DFT code's and VASP's sizes differed by over a quarter at 17 of 48 sites of Ni and 12 of 44 of Ir, against 4% of all others.", "The gradients are those of the magnetic state, whose order, uneven filling of the orbitals or slight distortion can give a site a gradient or an asymmetry that the structure's symmetry forbids. Where it makes a site's atoms differ, the largest is given. An NQR line leaves out the hyperfine field of that order, which would split it.", "The remaining notes are on the crystal's structure and ground state.", "Without a U, r²SCAN+rVV10 can turn an insulating sulfide or selenide with moments into a metal, as r²SCAN did GaV₄S₈ in our tests, though most such metals had no gap in HSE06 either.", "r²SCAN+rVV10 can give a metal moments that are too large, or that the real one lacks, and can choose the wrong order."], "caution": "Some of these results are doubtful; see the notes after them.", "values": {"sites": {"K": {"Vzz_1e21_V_per_m2": 0.56, "asymmetry": 0.75, "Vzz_axis": "at 46° to its shortest bond (to Se)", "isotope": "39K", "quadrupole_coupling_size_MHz": 0.819, "highest_NQR_line_MHz": 0.446}, "Ni": {"Vzz_1e21_V_per_m2": 1.51, "asymmetry": 0.13, "isotope": "61Ni", "quadrupole_coupling_size_MHz": 5.93, "highest_NQR_line_MHz": 2.98}, "Cr": {"Vzz_1e21_V_per_m2": 0.36, "asymmetry": 0.18, "isotope": "53Cr", "quadrupole_coupling_size_MHz": 1.32, "highest_NQR_line_MHz": 0.665}, "Se": {"Vzz_1e21_V_per_m2": -7.9, "asymmetry": 0.49}}}, "structure": {"origin_choice": 2, "cell": {"a": 5.497, "b": 12.892, "c": 23.324}, "sites": [["K", "16g", 0.125, 0.125, 0.4454], ["Ni", "8a", 0.125, 0.125, 0.125], ["Cr", "8b", 0.125, 0.125, 0.625], ["Se", "32h", 0.1188, 0.2731, 0.9315]], "relaxed_in": "r²SCAN+rVV10", "starting_structure": "a calculated one from the Alexandria database"}, "ground_state": {"method": "r²SCAN+rVV10", "program": "our DFT code", "energy_above_hull_meV_per_atom": 99, "magnetic_order": "ferrimagnetic", "kind_of_order_is_decided_in_this_method": false}, "notes_on_the_results": {"notes": ["At Ni, Cr and Se, a coarser mesh of k-points may change the gradient by up to a quarter, or by 0.04 × 10²¹ V/m² where it is small."]}, "run_times": {"this_property": ["Our DFT code, r²SCAN+rVV10 single point with electric field gradients, 2 runs (16 atoms, spin-polarised): 3.5 min (320 k-points) and 3.8 min (540 k-points) on 16 vCPUs (Intel Xeon)."]}}